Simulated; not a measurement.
{"material": "P-3m1 Ta₂C(01-11) on P6₃/mmc Hf₂S(0001)", "family": "joints between two conductors", "design": {"substrate": "Hf2S", "film": "Ta2C", "fit": 1}, "method": "One abrupt interface between two stoichiometric slabs in vacuum, at 0 K, with the film strained to the substrate. Indices are on the axes of each space group's standard setting. Each crystal was relaxed beforehand in r²SCAN+rVV10 in VASP. The learned potential PET-MAD ranked its faces and endings, and with D3 chose the arrangement, and but for magnetic metals and some other magnets set the film's thinning and inner displacements and each slab's far face, which DFT holds as they are. r²SCAN+rVV10 in our DFT code (PAW, 480 eV, dipole correction) relaxed up to 6 Å on each side of the interface, and the same atoms of each slab alone, for up to three pairs of endings. The values are those of the pair with the highest work of separation less the cost of its two cuts, which is the potential's less what the bare slabs gain in DFT.", "check_against_measurements": {"summary": "The works were compared with published values for 30 pairs. The 6 pairs of solid elements, whose values rest on estimated surface energies, were 0.27 J/m² off (root mean square), but the 24 of a metal on a carbide, nitride or boride, mostly measured as liquid drops and then raised by 28% (the median by which the solid metals' calculated surface energies exceed their liquids' measured surface tensions), were 1.3 J/m² too high on average, and their differences hardly beat predicting none (1.15 against 1.26 J/m²). The work functions of 41 faces, nearly all of elements, were 0.31 eV off, and 0.11 eV too low on average. Works between other compounds, and the distance, are unchecked. About a fifth of the library was added after this comparison: most of its magnets, ordered alloys and semimetals, every crystal of over 24 atoms, and those with Pr, Nd or a noble gas.", "properties": {"work of separation": {"bar": "missed, with an error in a change of 1.18 J/m², against a bar of 0.45 and 1.44 for predicting no change", "least_change_taken_as_resolved": "1.45 J/m²"}, "contact potential": {"bar": "missed, with an error in a change of 0.41 eV, against a bar of 0.30 and 0.82 for predicting no change", "least_change_taken_as_resolved": "0.45 eV"}}}, "warnings": ["Nothing tests whether the two crystals would react, or whether this interface could be grown. Other faces, endings or oxygen contents can give very different values."], "substrate": {"formula": "Hf2S", "space_group": "P6_3/mmc", "lattice_lengths_A": [3.366, 3.366, 11.71], "face": "(0001)", "cells_in_the_ending": 1, "outer_planes_before_relaxing": "Hf, Hf at 2.3 Å", "bare_work_function_eV": 4.49}, "film": {"formula": "Ta2C", "space_group": "P-3m1", "lattice_lengths_A": [3.103, 3.103, 4.935], "face": "(01-11)", "cells_in_the_ending": 1, "outer_planes_before_relaxing": "TaC, Ta at 0.4 Å, TaC at 2.5 Å, Ta at 2.7 Å", "note": "The lattice lengths are the unstrained crystal's, and the bare levels the strained film's.", "bare_work_function_eV": 4.55}, "fit": "4 cells of Ta₂C(01-11) on 7 of Hf₂S(0001), with [1-213] along [1-100], in 68.7 Å² and 102 atoms; the film is strained by +1.0% and −2.5% in the plane and +0.4% along its normal", "values": {"work_of_separation_J_per_m2": 4.25, "shortest_distance_across_A": 2.34, "contact_potential_eV": 0.05}, "standard_errors": {}, "definitions": {"work_of_separation_J_per_m2": "The energy to part the interface into two relaxed slabs, with the film still strained.", "shortest_distance_across_A": "The shortest distance between an atom of the substrate and one of the film.", "contact_potential_eV": "The film's work function less the substrate's, on the bare faces that join."}, "search": ["the learned potential PET-MAD, with D3's dispersion, relaxed 32 placings of 2 pairs of endings, and has a work of separation of 4.47 J/m² for this one", "Hf₂S ends, before relaxing and in one cell of its face, in Hf, Hf at 2.3 Å", "Ta₂C ends, before relaxing and in one cell of its face, in TaC, Ta at 0.4 Å, TaC at 2.5 Å, Ta at 2.7 Å"], "other_endings": [], "bonding": "shortest distance across 2.34 Å (C–Hf, the film's atom first); contacts within 1.17 times their covalent radii and 0.7 Å of both atoms' shortest: C–Hf 5.8 per nm² at 2.34–2.46 Å, Ta–Hf 17.5 per nm² at 2.75–3.40 Å", "structure": {"cell_A": [[0.0, 5.83, 0.0], [-11.78, -2.915, 0.0], [0.0, 0.0, 35.84]], "symbols": "S Hf Hf S Hf Hf S Hf Hf S Hf Hf S Hf Hf S Hf Hf S Hf Hf S Hf Hf S Hf Hf S Hf Hf S Hf Hf S Hf Hf S Hf Hf S Hf Hf Ta C Ta Ta C Ta Ta C Ta Ta C Ta Ta C Ta Ta C Ta Ta C Ta Ta C Ta Ta C Ta Ta C Ta Ta C Ta Ta C Ta Ta C Ta Ta C Ta Ta C Ta Ta C Ta Ta C Ta Ta C Ta Ta C Ta Ta C Ta", "substrate_atoms": 42, "positions_from_the_learned_potential_A": [[-10.1, -0.0, 7.01], [-10.1, 1.94, 8.54], [-8.41, 0.97, 10.95], [-10.09, -0.01, 12.75], [-8.37, 0.9, 14.5], [-9.86, 1.46, 17.01], [-6.73, -0.0, 7.01], [-6.73, 1.94, 8.54], [-5.05, 0.97, 10.95], [-6.73, -0.02, 12.72], [-5.01, 0.95, 14.44], [-6.64, 1.75, 16.96], [-8.42, 2.91, 7.01], [-8.41, -0.97, 8.54], [-6.73, 3.89, 10.95], [-8.46, 2.89, 12.76], [-6.71, 3.79, 14.4], [-8.37, -1.44, 16.79], [-3.37, -0.0, 7.01], [-3.36, 1.94, 8.54], [-1.68, 0.97, 10.95], [-3.36, 0.0, 12.69], [-1.72, 1.07, 14.38], [-3.49, 2.08, 16.95], [-5.05, 2.91, 7.01], [-5.05, -0.97, 8.54], [-3.37, 3.89, 10.95], [-5.03, 2.9, 12.71], [-3.31, 3.91, 14.45], [-5.11, -1.05, 16.76], [-0.0, 5.83, 7.01], [-11.78, -0.97, 8.54], [-10.1, -1.94, 10.95], [-11.77, -2.88, 12.7], [-10.22, -1.93, 14.56], [-0.43, 2.37, 16.9], [-1.68, 2.91, 7.01], [-1.68, 4.86, 8.54], [-0.0, 3.89, 10.95], [-1.67, 2.95, 12.68], [-0.01, 3.97, 14.43], [-1.67, 5.24, 16.8], [-6.71, 2.57, 28.79], [-7.82, 0.78, 28.83], [-5.99, -0.3, 28.53], [-7.87, 0.93, 26.52], [-6.02, -0.19, 26.41], [-7.12, 3.78, 26.23], [-6.08, 0.04, 24.21], [-7.16, 4.01, 24.02], [-5.3, 2.88, 23.84], [-7.21, -1.57, 21.82], [-5.36, 3.12, 21.63], [-6.47, 1.28, 21.5], [-5.38, 3.29, 19.41], [-3.55, 2.13, 19.27], [-7.59, -0.33, 19.19], [-9.65, 1.84, 28.79], [-10.77, 0.06, 28.83], [-8.93, -1.03, 28.53], [-10.82, 0.2, 26.52], [-8.97, -0.92, 26.41], [-10.06, 3.05, 26.23], [-9.02, -0.69, 24.21], [-10.11, 3.28, 24.02], [-8.25, 2.15, 23.84], [-10.17, -2.31, 21.82], [-8.31, 2.41, 21.64], [-9.41, 0.55, 21.5], [-8.37, 2.59, 19.46], [-6.51, 1.49, 19.27], [-10.48, -1.14, 19.15], [-0.82, 4.03, 28.79], [-1.93, 2.24, 28.83], [-0.1, 1.16, 28.53], [-1.98, 2.39, 26.52], [-0.13, 1.27, 26.41], [-1.22, 5.23, 26.23], [-0.19, 1.5, 24.21], [-1.27, 5.47, 24.02], [-11.19, 1.43, 23.84], [-1.33, -0.16, 21.85], [-11.26, 1.64, 21.63], [-0.56, 2.7, 21.51], [-11.37, 1.78, 19.46], [-9.47, 0.74, 19.29], [-1.72, 1.01, 19.29], [-3.76, 3.3, 28.79], [-4.88, 1.51, 28.83], [-3.04, 0.43, 28.53], [-4.93, 1.66, 26.52], [-3.08, 0.54, 26.41], [-4.17, 4.5, 26.23], [-3.13, 0.77, 24.21], [-4.22, 4.74, 24.02], [-2.36, 3.61, 23.84], [-4.26, -0.86, 21.82], [-2.41, 3.82, 21.62], [-3.52, 1.99, 21.51], [-2.45, 3.95, 19.4], [-0.58, 2.81, 19.28], [-4.67, 0.34, 19.22]], "relaxed_positions_A": [[-10.1, -0.0, 7.01], [-10.1, 1.94, 8.54], [-8.41, 0.97, 10.95], [-10.09, -0.01, 12.73], [-8.37, 0.92, 14.48], [-9.85, 1.5, 17.01], [-6.73, -0.0, 7.01], [-6.73, 1.94, 8.54], [-5.05, 0.97, 10.95], [-6.73, -0.02, 12.7], [-5.02, 0.96, 14.43], [-6.65, 1.79, 16.96], [-8.42, 2.91, 7.01], [-8.41, -0.97, 8.54], [-6.73, 3.89, 10.95], [-8.45, 2.9, 12.74], [-6.71, 3.79, 14.41], [-8.37, -1.41, 16.82], [-3.37, -0.0, 7.01], [-3.36, 1.94, 8.54], [-1.68, 0.97, 10.95], [-3.37, -0.01, 12.68], [-1.72, 1.05, 14.39], [-3.51, 2.09, 16.96], [-5.05, 2.91, 7.01], [-5.05, -0.97, 8.54], [-3.37, 3.89, 10.95], [-5.03, 2.9, 12.69], [-3.33, 3.89, 14.44], [-5.09, -1.04, 16.77], [-0.0, 5.83, 7.01], [-11.78, -0.97, 8.54], [-10.1, -1.94, 10.95], [-11.78, -2.9, 12.7], [-10.2, -1.94, 14.52], [-0.4, 2.27, 16.9], [-1.68, 2.91, 7.01], [-1.68, 4.86, 8.54], [-0.0, 3.89, 10.95], [-1.67, 2.94, 12.67], [0.0, 3.94, 14.44], [-1.67, 5.18, 16.82], [-6.74, 2.61, 28.81], [-7.86, 0.82, 28.85], [-6.02, -0.27, 28.56], [-7.91, 0.97, 26.54], [-6.06, -0.16, 26.43], [-7.15, 3.81, 26.25], [-6.12, 0.07, 24.23], [-7.2, 4.04, 24.04], [-5.34, 2.92, 23.86], [-7.25, -1.55, 21.85], [-5.39, 3.15, 21.66], [-6.49, 1.31, 21.52], [-5.44, 3.3, 19.44], [-3.59, 2.14, 19.29], [-7.6, -0.33, 19.23], [-9.69, 1.88, 28.81], [-10.8, 0.09, 28.85], [-8.97, -1.0, 28.56], [-10.85, 0.24, 26.54], [-9.0, -0.89, 26.43], [-10.1, 3.08, 26.25], [-9.06, -0.66, 24.23], [-10.15, 3.32, 24.04], [-8.28, 2.19, 23.86], [-10.21, -2.29, 21.84], [-8.35, 2.42, 21.67], [-9.44, 0.57, 21.51], [-8.4, 2.59, 19.49], [-6.53, 1.49, 19.29], [-10.51, -1.14, 19.19], [-0.85, 4.06, 28.81], [-1.97, 2.28, 28.85], [-0.13, 1.19, 28.56], [-2.02, 2.42, 26.54], [-0.17, 1.3, 26.43], [-1.26, 5.27, 26.25], [-0.23, 1.53, 24.23], [-1.31, 5.5, 24.04], [-11.23, 1.46, 23.86], [-1.37, -0.13, 21.87], [-11.29, 1.66, 21.66], [-0.6, 2.72, 21.52], [-11.38, 1.79, 19.48], [-9.49, 0.74, 19.29], [-1.75, 1.0, 19.29], [-3.8, 3.34, 28.81], [-4.91, 1.55, 28.85], [-3.08, 0.46, 28.56], [-4.96, 1.7, 26.54], [-3.11, 0.57, 26.43], [-4.21, 4.54, 26.25], [-3.17, 0.8, 24.23], [-4.26, 4.77, 24.04], [-2.39, 3.65, 23.86], [-4.31, -0.83, 21.84], [-2.45, 3.85, 21.65], [-3.55, 2.02, 21.52], [-2.5, 3.96, 19.44], [-0.62, 2.82, 19.29], [-4.68, 0.34, 19.25]], "largest_force_eV_per_A": 0.077}, "run_times": ["structure search with the learned potential PET-MAD and D3 (102 atoms): 99 s on 16 vCPUs (Intel Xeon).", "r²SCAN+rVV10 relaxation of a slab in our DFT code, 3 runs (42 to 102 atoms): 71 to 315 s each on 16 vCPUs (AMD EPYC, Intel Xeon).", "r²SCAN+rVV10 single point of a slab in our DFT code, 3 runs (42 to 102 atoms): 68 to 237 s each on 16 vCPUs (AMD EPYC)."]}